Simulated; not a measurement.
{"formula": "Ba2Cd(BO3)2", "space_group": "C2/m", "property": "effective masses", "method": {"name": "r²SCAN without spin–orbit coupling or phonons, as the bare bands' conductivity masses, averaged over each edge's carriers at 300 K", "program": "The DFT code and BoltzTraP2 26.3.1", "known_error": "In our tests against HSE06 with spin–orbit coupling, r²SCAN's mean masses were 8% off for the electrons of 12 semiconductors and 13% off for the holes of nine, which were mostly too light."}, "notes": ["A carrier's mass is the harmonic mean over directions.", "The distance to the next band is the least at one k-point, among the states within 0.1 eV of the edge.", "The remaining notes are on the crystal's structure and ground state.", "The gap in r²SCAN is typically 20 to 30% too narrow, by our tests."], "values": {"electron_mass_mₑ": 0.48, "electron_masses_by_direction_mₑ": {"at 12° from the normal to the ab plane": 0.39, "along b": 0.47, "at 12° from a": 0.63}, "electron_density_of_states_mass_mₑ": 0.48, "effective_density_of_conduction_states_at_300_K_per_cm3": 8.3e+18, "conduction_bottom_at": "Γ", "distance_to_the_next_conduction_band_eV": 1.02, "hole_mass_mₑ": 1.8, "hole_masses_by_direction_mₑ": {"along b": 0.74, "at 2° from a": 4.7, "at 2° from the normal to the ab plane": 8.7}, "hole_density_of_states_mass_mₑ": 2.6, "effective_density_of_valence_states_at_300_K_per_cm3": 1e+20, "valence_top_at": "Γ", "distance_to_the_next_valence_band_eV": 0.09}, "structure": {"cell": {"a": 9.696, "b": 5.375, "c": 6.561, "beta": 118.63}, "sites": [["Ba", "4i", 0.2106, 0, 0.687], ["Cd", "2a", 0, 0, 0], ["B", "4i", 0.4396, 0, 0.241], ["O", "4i", 0.2816, 0, 0.1732], ["O", "8j", 0.0213, 0.278, 0.2741]], "relaxed_in": "r²SCAN", "starting_structure": "a calculated one from the Materials Project"}, "ground_state": {"method": "r²SCAN", "program": "dft", "energy_above_hull_meV_per_atom": 0, "magnetic_order": "none"}, "run_times": {"this_property": ["r²SCAN single point with band energies (11 atoms, 60 k-points, bands at 114 k-points): 21 s on 4 vCPUs (AMD EPYC).", "r²SCAN single point with band energies, 4 runs (11 atoms, 60 k-points): from 9 s (bands at 278 k-points) to 13 s (bands at 320 k-points) on 16 vCPUs (AMD EPYC), summing to 40 s.", "BoltzTraP2, band interpolation and Boltzmann transport (11 atoms, 4 bands, 569 irreducible k-points): 12 s on 4 vCPUs (Intel Xeon).", "Together these used 13 vCPU-minutes."]}}